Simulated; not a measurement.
{"material": "amorphous SiO₂/largely crystalline HfO₂ with an oxide layer of Ce, at 3.6×10¹⁴ cations/cm²", "family": "thinner and thicker dipole layers between amorphous silica and largely crystalline hafnia", "design": {"dopant": "Ce", "codopant": null, "share": 50, "cations": 4}, "added_cations_1e14_per_cm2": {"Ce": 3.63}, "method": "Learned potentials made this structure. NEP89 quenched the two films, and PET-MAD relaxed them, and then, with every mass set to 25 u, melted the middle of the stack at 5000 K, held it at 3200 K for 4.5 ps, cooled it to 1400 K in 9 ps and then to 100 K, and relaxed it. r²SCAN at 500 eV (PAW, Γ point, dipole correction) then relaxed it for up to 12 steps, towards 0.12 eV/Å. Atoms tagged 0 stayed where the potentials put them, and those tagged 2 moved as one body. The undoped stacks' and crystalline oxides' values were calculated beforehand in the DFT code, with the same PAW files. A threshold shift is the vacuum step of a blank, which is the same stack with a layer of HfO₂, less this stack's. The blank's layer has as many cations as this one. What HSE06 adds to the blank is taken from a blank with eight. No cell was tested for whether bonds still join the silica to the hafnia.", "check_against_measurements": "At this dose the method failed its check. With La, Al and Y, mean shifts from the blank were 0.165 V off, where predicting no shift gives 0.166, though the three came out in the measured order. From the stack with no layer, which wasn't the check's zero, they were 0.05 V off. The measured values were interpolated or scaled from other doses, and the other elements and quantities are unchecked at this one. No measured shift was compared for Ce.", "limits": "There is no silicon channel, gate metal or fixed charge, and the layer was put at the interface by hand. The potentials have no explicit long-range electrostatics. PET-MAD's energies favour large dipoles more than r²SCAN's do, so it probably exaggerates differences between layers. The slab's free faces can set its gap. The melt's height is fixed by an assumed volume for each oxide, which the added thickness mostly repeats.", "note": "This is one small glass. Its step scatters from glass to glass by 0.6 to 1.2 V, depending on the layer, so only the mean of many is a prediction. A state's shares are as the DFT code divides it among the atoms, and another division would give other shares.", "zero_of_the_shifts": "The blank only adds HfO₂ to HfO₂, which should shift nothing, yet its vacuum step lies 0.21 ± 0.05 V from that of the stack with no layer, for an unknown cause. So the zero of these shifts is unsure by about that much, and those from the blank were mostly more negative than the measured ones.", "threshold_shift_of_all_cells_V": {"mean": -0.343, "standard_error": 0.061, "cells": 125, "mean_from_the_stack_with_no_layer": -0.133}, "r2SCAN": {"vacuum_step_hafnia_less_silica_eV": -1.322, "slab_gap_eV": 1.602, "highest_filled_state_shares": {"Si": 0.0, "O": 0.9, "Hf": 0.03, "Ce": 0.07}, "lowest_empty_state_shares": {"Si": 0.0, "O": 0.05, "Hf": 0.0, "Ce": 0.94}, "threshold_shift_V": -0.122, "largest_force_left_eV_per_angstrom": 0.114, "dopants": {"Ce": {"effective_coordination_number": 4.79, "oxygen_bond_angstrom": 2.212, "share_of_its_oxygens_on_Si": 0.37, "share_of_its_oxygens_on_Hf": 0.68}}, "Si_O_Si_bridges": 42, "oxygens_on_one_Si": 12, "O_O_bonds": 0}, "structure_from_the_learned_potentials": {"cell_angstrom": [10.5, 10.5, 28.0], "elements": "Si O O O O O O Si O Si O O Si O Si Si O O O O O O O Si O Si Si Si O Si O O Si O Si O O O Si Si O O O O O O Si Si O O O O O O Si Si O O O O O Si Si O O O O Si O Si O Si Hf O O Hf O O Hf Hf Hf O O Hf O O Hf O O O O O O Hf Hf O O Hf O O O O O O O O Hf O O Hf O O Hf Hf O O Hf O O O O O O Hf O Hf O O O Hf O O O Hf Hf Hf Hf O O O O O Hf Hf O O O O Ce O Ce O O Ce O Ce", "tags": "111010101010111010011001010101100011111010010110000111001101001101000001211112221112221121212212111211121112221221221211222121111212212121212222111111111111", "positions_angstrom": [[8.633, 4.046, 11.317], [1.997, 10.251, 11.295], [10.014, 4.811, 10.784], [4.388, 4.452, 6.113], [2.953, 7.687, 11.618], [7.135, 4.186, 6.046], [1.269, 4.027, 12.311], [8.097, 5.47, 6.422], [3.031, 1.992, 12.39], [2.338, 1.19, 5.858], [6.417, 1.016, 9.863], [5.652, 2.505, 7.49], [5.772, 7.433, 9.664], [7.154, 6.583, 9.824], [7.624, 6.532, 13.03], [0.326, 8.301, 8.482], [0.492, 8.025, 11.682], [5.387, 7.601, 8.091], [7.51, 8.94, 7.024], [9.192, 9.885, 11.811], [6.153, 5.16, 16.5], [2.685, 3.723, 7.825], [7.8, 0.941, 7.615], [1.082, 4.234, 10.703], [9.202, 10.196, 5.469], [6.014, 10.361, 10.976], [0.176, 9.542, 5.8], [5.806, 3.65, 15.914], [9.549, 5.746, 5.721], [3.141, 0.928, 11.191], [8.549, 7.359, 11.924], [5.148, 8.707, 5.829], [6.307, 1.23, 8.262], [0.181, 9.492, 7.414], [1.851, 8.671, 10.998], [3.721, 5.22, 12.506], [9.569, 8.362, 9.55], [4.655, 6.46, 10.288], [7.337, 5.165, 9.097], [5.132, 10.328, 6.085], [1.376, 2.721, 16.42], [1.743, 5.409, 5.885], [5.978, 4.854, 8.327], [6.614, 3.372, 14.557], [0.517, 6.892, 7.692], [3.214, 1.608, 9.68], [3.392, 6.154, 11.233], [0.481, 6.482, 6.118], [0.49, 7.967, 5.332], [2.345, 2.781, 5.4], [3.814, 0.568, 5.54], [6.826, 10.461, 12.368], [1.663, 8.514, 9.386], [8.834, 2.691, 12.085], [2.765, 4.144, 6.255], [6.256, 7.944, 6.76], [7.647, 3.926, 10.058], [8.276, 9.009, 14.236], [8.501, 5.274, 7.997], [4.492, 0.092, 11.367], [6.557, 0.323, 5.422], [7.849, 10.387, 6.353], [8.25, 10.186, 13.14], [8.545, 6.468, 14.362], [1.267, 0.123, 5.228], [1.132, 3.004, 9.63], [5.297, 0.058, 7.711], [2.272, 2.344, 8.571], [1.971, 1.234, 7.441], [5.749, 4.013, 6.936], [7.004, 6.656, 6.142], [9.483, 8.444, 11.179], [10.024, 2.195, 22.337], [4.928, 7.362, 18.484], [2.101, 3.935, 19.181], [0.126, 4.207, 16.224], [7.343, 0.749, 19.009], [3.626, 3.944, 22.764], [2.183, 7.443, 21.242], [4.774, 5.692, 22.33], [3.035, 5.593, 18.457], [8.702, 0.932, 14.026], [9.176, 6.134, 16.817], [10.022, 5.694, 22.345], [6.024, 5.693, 20.745], [6.066, 0.442, 22.711], [8.542, 2.333, 18.088], [10.161, 3.611, 18.286], [8.874, 7.446, 22.772], [0.49, 8.575, 16.864], [8.877, 0.451, 22.772], [1.97, 0.003, 18.967], [8.875, 3.943, 22.767], [4.772, 9.19, 22.335], [0.039, 9.476, 18.55], [0.773, 9.188, 20.76], [3.281, 7.467, 14.45], [8.427, 2.836, 14.087], [7.582, 4.067, 19.062], [0.817, 3.946, 22.71], [8.903, 2.815, 16.21], [3.17, 8.735, 16.656], [10.122, 1.022, 18.358], [3.301, 9.191, 20.948], [0.292, 7.577, 14.648], [6.127, 6.927, 13.338], [3.524, 9.026, 18.486], [8.553, 2.196, 20.948], [0.817, 0.444, 22.71], [7.439, 7.445, 21.238], [3.531, 6.057, 16.604], [3.625, 7.442, 22.762], [10.024, 9.194, 22.347], [6.179, 5.659, 18.495], [8.552, 9.197, 20.961], [3.298, 5.693, 20.946], [6.85, 9.043, 18.263], [0.78, 2.194, 20.754], [6.282, 2.552, 17.102], [6.742, 8.169, 16.458], [0.772, 5.697, 20.758], [3.304, 2.192, 20.953], [6.066, 3.949, 22.71], [5.264, 1.876, 18.679], [3.626, 0.441, 22.766], [1.887, 7.236, 15.942], [1.529, 5.264, 14.845], [5.124, 10.279, 18.342], [4.705, 4.383, 18.769], [7.44, 0.446, 21.244], [1.176, 5.719, 17.395], [8.551, 5.696, 20.957], [6.065, 7.439, 22.706], [9.024, 7.996, 15.816], [7.437, 3.946, 21.238], [1.475, 2.158, 18.332], [4.772, 2.193, 22.342], [7.429, 7.263, 19.134], [6.026, 2.199, 20.76], [3.468, 1.902, 18.112], [0.816, 7.445, 22.72], [6.026, 9.189, 20.753], [2.188, 3.942, 21.237], [2.189, 0.442, 21.239], [8.691, 9.323, 17.533], [9.995, 7.714, 19.318], [2.151, 5.44, 10.376], [4.255, 3.505, 15.472], [2.954, 3.643, 13.777], [9.908, 4.146, 14.326], [9.765, 5.834, 18.835], [2.36, 7.437, 19.157], [6.102, 8.861, 10.344], [0.098, 5.97, 13.302], [7.926, 5.011, 12.443], [5.048, 7.195, 15.309]]}, "structure_after_r2SCAN": {"cell_angstrom": [10.5, 10.5, 28.0], "elements": "Si O O O O O O Si O Si O O Si O Si Si O O O O O O O Si O Si Si Si O Si O O Si O Si O O O Si Si O O O O O O Si Si O O O O O O Si Si O O O O O Si Si O O O O Si O Si O Si Hf O O Hf O O Hf Hf Hf O O Hf O O Hf O O O O O O Hf Hf O O Hf O O O O O O O O Hf O O Hf O O Hf Hf O O Hf O O O O O O Hf O Hf O O O Hf O O O Hf Hf Hf Hf O O O O O Hf Hf O O O O Ce O Ce O O Ce O Ce", "tags": "111010101010111010011001010101100011111010010110000111001101001101000001211112221112221121212212111211121112221221221211222121111212212121212222111111111111", "positions_angstrom": [[8.711, 4.026, 11.24], [1.979, 10.298, 11.276], [10.058, 4.841, 10.702], [4.388, 4.452, 6.113], [2.901, 7.695, 11.586], [7.135, 4.186, 6.046], [1.316, 3.998, 12.228], [8.097, 5.47, 6.422], [3.136, 1.976, 12.37], [2.338, 1.19, 5.858], [6.412, 1.036, 9.865], [5.652, 2.505, 7.49], [5.801, 7.449, 9.656], [7.158, 6.565, 9.823], [7.695, 6.5, 12.934], [0.326, 8.301, 8.482], [0.466, 8.123, 11.644], [5.387, 7.601, 8.091], [7.51, 8.94, 7.024], [9.094, 9.918, 11.677], [6.344, 5.238, 16.285], [2.685, 3.723, 7.825], [7.8, 0.941, 7.615], [1.112, 4.239, 10.638], [9.202, 10.196, 5.469], [6.021, 10.361, 10.953], [0.176, 9.542, 5.8], [5.97, 3.726, 15.74], [9.549, 5.746, 5.721], [3.172, 0.923, 11.163], [8.606, 7.325, 11.835], [5.148, 8.707, 5.829], [6.307, 1.23, 8.262], [0.181, 9.492, 7.414], [1.841, 8.722, 10.969], [3.72, 5.245, 12.457], [9.547, 8.348, 9.496], [4.659, 6.513, 10.278], [7.339, 5.154, 9.092], [5.132, 10.328, 6.085], [1.563, 2.868, 16.204], [1.743, 5.409, 5.885], [5.978, 4.854, 8.327], [6.767, 3.374, 14.392], [0.517, 6.892, 7.692], [3.236, 1.638, 9.674], [3.389, 6.182, 11.192], [0.481, 6.482, 6.118], [0.49, 7.967, 5.332], [2.345, 2.781, 5.4], [3.814, 0.568, 5.54], [6.775, 10.507, 12.38], [1.665, 8.539, 9.366], [8.987, 2.672, 11.983], [2.765, 4.144, 6.255], [6.256, 7.944, 6.76], [7.671, 3.901, 10.029], [8.308, 9.004, 14.107], [8.501, 5.274, 7.997], [4.469, -0.008, 11.278], [6.557, 0.323, 5.422], [7.849, 10.387, 6.353], [8.242, 10.215, 13.063], [8.62, 6.487, 14.256], [1.267, 0.123, 5.228], [1.117, 2.992, 9.592], [5.297, 0.058, 7.711], [2.272, 2.344, 8.571], [1.971, 1.234, 7.441], [5.749, 4.013, 6.936], [7.004, 6.656, 6.142], [9.456, 8.473, 11.108], [10.273, 2.306, 22.127], [5.149, 7.489, 18.298], [2.321, 4.036, 18.973], [0.254, 4.334, 16.069], [7.564, 0.836, 18.831], [3.875, 4.055, 22.554], [2.432, 7.554, 21.032], [5.023, 5.803, 22.12], [3.244, 5.693, 18.258], [8.78, 0.928, 13.947], [9.394, 6.153, 16.622], [10.271, 5.805, 22.136], [6.273, 5.804, 20.535], [6.315, 0.553, 22.501], [8.743, 2.422, 17.944], [10.367, 3.702, 18.112], [9.123, 7.556, 22.562], [0.665, 8.631, 16.699], [9.126, 0.562, 22.562], [2.189, 0.098, 18.74], [9.124, 4.054, 22.557], [5.022, 9.301, 22.126], [0.239, 9.569, 18.365], [1.022, 9.299, 20.55], [3.41, 7.581, 14.246], [8.586, 2.846, 13.987], [7.809, 4.193, 18.86], [1.066, 4.057, 22.5], [9.082, 2.878, 16.061], [3.371, 8.814, 16.449], [10.336, 1.118, 18.16], [3.55, 9.302, 20.738], [0.383, 7.65, 14.476], [6.19, 6.891, 13.182], [3.729, 9.129, 18.275], [8.802, 2.306, 20.738], [1.066, 0.555, 22.5], [7.688, 7.556, 21.029], [3.714, 6.172, 16.396], [3.874, 7.553, 22.553], [10.274, 9.305, 22.138], [6.416, 5.776, 18.275], [8.801, 9.308, 20.751], [3.547, 5.804, 20.737], [7.035, 9.132, 18.112], [1.029, 2.304, 20.545], [6.454, 2.647, 16.934], [6.945, 8.17, 16.342], [1.021, 5.808, 20.549], [3.553, 2.302, 20.744], [6.316, 4.06, 22.501], [5.438, 1.976, 18.497], [3.875, 0.552, 22.557], [2.045, 7.341, 15.743], [1.636, 5.386, 14.692], [5.318, 10.391, 18.156], [4.928, 4.522, 18.566], [7.689, 0.556, 21.034], [1.379, 5.81, 17.222], [8.8, 5.807, 20.748], [6.314, 7.55, 22.496], [9.13, 8.037, 15.687], [7.686, 4.057, 21.029], [1.678, 2.269, 18.113], [5.022, 2.304, 22.133], [7.672, 7.355, 18.939], [6.276, 2.31, 20.55], [3.669, 2.021, 17.881], [1.065, 7.556, 22.51], [6.276, 9.3, 20.544], [2.437, 4.053, 21.028], [2.438, 0.552, 21.03], [8.873, 9.403, 17.371], [10.192, 7.832, 19.189], [2.164, 5.46, 10.32], [4.413, 3.6, 15.33], [2.992, 3.65, 13.732], [10.048, 4.206, 14.173], [10.001, 5.949, 18.676], [2.57, 7.544, 18.949], [6.199, 8.869, 10.321], [0.18, 6.039, 13.153], [8.017, 4.976, 12.38], [5.18, 7.303, 15.131]]}, "run_times": ["melt and quench of 2 cells with the learned potential PET-MAD, 64 runs (156 atoms): 2,606 to 5,207 s each on 4 vCPUs (AMD EPYC, Intel Xeon).", "r²SCAN relaxation, 128 runs (156 atoms): 310 to 4,120 s each on 16 vCPUs (AMD EPYC, Intel Xeon).", "HSE06 single point, 4 runs (156 atoms): 414 to 1,351 s each on 16 vCPUs (AMD EPYC)."]}